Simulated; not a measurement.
{"formula": "C14H20CoSi2", "space_group": "P2_1", "property": "band gap", "method": {"name": "HSE06, without phonons or spin–orbit coupling", "program": "dft", "known_error": "In our tests on 44 magnetic insulators of 3d metals, HSE06 missed the measured gap, mostly an edge of absorption, by 0.7 eV on average, and was usually too wide."}, "notes": ["HSE06 can open a false gap in a magnetic chalcogenide, pnictide or intermetallic compound of V, Cr, Fe, Co or Ni that is really a metal, or make a real gap far too wide: in one of our tests three times the measured one.", "The remaining notes are on the crystal's structure and ground state.", "r²SCAN+rVV10 can choose the wrong magnetic order, or give one to a crystal that really has none."], "caution": "The crystal's structure or ground state is in some doubt; see the notes after the results.", "structure": {"cell": {"a": 8.122, "b": 10.163, "c": 8.414, "beta": 89.96}, "sites": [["Co", "2a", 0.2085, -0.0001, 0.0923], ["Si", "2a", 0.1965, 0.0798, 0.7041], ["Si", "2a", 0.4081, 0.9228, 0.755], ["C", "2a", 0.0134, 0.5237, 0.0199], ["C", "2a", 0.0309, 0.5598, 0.8556], ["C", "2a", 0.0397, 0.0057, 0.567], ["C", "2a", 0.08, 0.164, 0.1739], ["C", "2a", 0.1005, 0.1101, 0.9027], ["C", "2a", 0.1658, 0.1907, 0.0275], ["C", "2a", 0.2695, 0.2403, 0.6202], ["C", "2a", 0.2795, 0.8093, 0.0504], ["C", "2a", 0.2797, 0.8334, 0.2187], ["C", "2a", 0.3619, 0.7628, 0.6519], ["C", "2a", 0.3803, 0.4813, 0.2993], ["C", "2a", 0.3986, 0.8919, 0.9738], ["C", "2a", 0.3914, 0.9369, 0.2481], ["C", "2a", 0.4591, 0.9764, 0.0972], ["H", "2a", 0.0093, 0.4139, 0.3849], ["H", "2a", 0.0644, 0.5721, 0.4528], ["H", "2a", 0.0788, 0.4439, 0.0765], ["H", "2a", 0.0954, 0.9836, 0.4516], ["H", "2a", 0.1112, 0.5128, 0.7703], ["H", "2a", 0.1017, 0.211, 0.2872], ["H", "2a", 0.1653, 0.3073, 0.6039], ["H", "2a", 0.201, 0.7385, -0.0084], ["H", "2a", 0.2035, 0.7831, 0.3046], ["H", "2a", 0.2381, 0.728, 0.6806], ["H", "2a", 0.2638, 0.2622, 0.0138], ["H", "2a", 0.2897, 0.4037, 0.278], ["H", "2a", 0.329, 0.2268, 0.5049], ["H", "2a", 0.3586, 0.2883, 0.6983], ["H", "2a", 0.3447, 0.5671, 0.2289], ["H", "2a", 0.3713, 0.7723, 0.5231], ["H", "2a", 0.3716, 0.5088, 0.4246], ["H", "2a", 0.419, 0.9808, 0.362], ["H", "2a", 0.4495, 0.6874, 0.6898], ["H", "2a", 0.4548, 0.5566, 0.9198]], "relaxed_in": "r²SCAN+rVV10", "starting_structure": "a measured one from the Crystallography Open Database"}, "values": {"band_gap_eV": 2.33, "gap_type": "direct", "valence_top_at": "Γ", "conduction_bottom_at": "Γ", "least_direct_gap_eV": 2.33, "sizes_of_the_largest_moments_within_atomic_spheres_μB": {"Co": 0.89}}, "ground_state": {"method": "r²SCAN+rVV10", "program": "dft", "energy_above_hull_meV_per_atom": 170, "band_gap_eV": 0.82, "magnetic_order": "ferromagnetic", "kind_of_order_is_decided_in_this_method": false}, "notes_on_the_results": {"notes": ["Both edges belong to the majority spin.", "The remaining notes are on the crystal's structure and ground state.", "The magnetic order is undecided, since the lowest states are too close to rank with confidence.", "The gap depends on the order: in r²SCAN+rVV10 and on the same k-points, another state, with opposed spins and no net moment, has a gap that is 0.08 eV wider."]}, "run_times": {"this_property": ["HSE06 single point with band energies (74 atoms, 12 k-points, bands at 7 k-points, spin-polarised): 2.3 min on 32 vCPUs (Intel Xeon)."]}}